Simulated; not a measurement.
{"formula": "Sr3Sn5", "space_group": "Cmcm", "property": "optical response and colour of a metal", "method": {"name": "r²SCAN", "program": "dft", "known_error": "In our tests on 21 metals, its reflectance near 633 nm missed the measured one by 4 percentage points in the median, but by 19 to 28 in copper, TiN and AuAl₂, and in an earlier test by 38 in VN."}, "notes": ["The spectrum is that of independent particles, without local fields or spin–orbit coupling. The free electrons' damping isn't calculated, but taken as 0.1 eV. The transitions between bands are smeared by 0.1 eV, and their lifetimes, which would smooth peaks and dips, are left out.", "A reflectance is a flat surface's at normal incidence, and the colour is that of its mirror reflection in daylight. They and ε are means over polarisations. The film is free-standing and has that mean ε, and the sunlight is AM1.5G. The sphere is far smaller than the wavelength, and a value for a range is a mean over photon energy.", "The lowest plasmon is taken as the first energy at which ε₁ rises through zero with an ε₂ under 2, or under 5 if that zero is sharp. The strongest peak of energy loss can lie far higher. Over 8 eV ε₁ often grazes zero, so the plasmon can be many eV wide, and another zero could have counted. Its energy hasn't been tested against measurement."], "structure": {"cell": {"a": 10.739, "b": 8.663, "c": 10.928}, "sites": [["Sr", "4c", 0, 0.1513, 0.25], ["Sr", "8e", 0.2981, 0, 0], ["Sn", "4c", 0, 0.5479, 0.25], ["Sn", "8f", 0, 0.1863, 0.5541], ["Sn", "8g", 0.1976, 0.7924, 0.25]], "relaxed_in": "r²SCAN", "starting_structure": "a measured one from the Crystallography Open Database"}, "values": {"unscreened_plasma_energy_of_free_electrons_eV": 2.7, "least_unscreened_plasma_energy_over_polarisations_eV": 2.27, "polarisation_of_plasmon_and_onset": "along c", "lowest_plasmon_eV": 12.08, "interband_onset_eV": null, "reflectance_percent": {"450 nm": 55, "550 nm": 58, "633 nm": 53, "650 nm": 53}, "permittivity_at_633_nm": {"ε1": 6.0, "ε2": 24}, "interband_ε2": {"0.5 eV": 27, "0.75 eV": 30, "1 eV": 22, "1.25 eV": 21, "1.5 eV": 21, "2 eV": 24, "3 eV": 13, "5 eV": 6.1}, "colour_CIELAB": {"L*": 80, "a*": -4, "b*": 1, "C*": 4}, "sunlight_absorbed_by_an_opaque_piece_percent": 46, "daylight_through_a_10_nm_film_percent": 19, "width_of_hyperbolic_range_eV": 0.0, "absorption_of_a_small_sphere_in_water_um2_per_um3": {"400 to 700 nm": 14, "700 to 1350 nm": 5.0}, "mean_interband_ε2_from_800_to_2500_nm": 24}, "ground_state": {"method": "r²SCAN", "program": "dft", "energy_above_hull_meV_per_atom": 22, "magnetic_order": "none"}, "notes_on_the_results": {"notes": ["The free electrons' plasma energy is 2.70 eV (2.3 along a, 2.8 along b and 2.9 along c). The plasmon is given for light polarised along c, where the crystal conducts best. That polarisation's ε₁ first rises through zero at 0.53 eV, but with an ε₂ of 33 that is too damped to count as a plasmon. The lowest zero that is sharp, or has little loss, is the plasmon at 12.08 eV.", "For light polarised along c, the ε₂ of the transitions between bands is already over 1 at 0.3 eV, the lowest energy that is looked at, so no onset is given. A clear window, in which it stays under 1 just above the plasmon, is looked for only where the plasmon lies under 5 eV.", "The absorption of a small sphere of it in water has no strong, clear peak between 0.5 and 5 eV, but rises to 87 μm² per μm³ by 5 eV. The sphere's plasmon needs ε₁ near −3.5 and a small ε₂.", "From 0.43 eV to 0.67 eV, ε₁ is negative for one polarisation and positive for another, and that is the widest of several such stretches. But to count as hyperbolic it has to be larger in size than ε₂ in both, and no such range is 0.05 eV wide. Within that stretch it comes nearest at 0.52 eV, where ε is 18 + 41i along a, −15 + 24i along b and −1.7 + 33i along c."]}, "run_times": {"this_property": ["r²SCAN single point with independent-particle optics (16 atoms, 144 k-points, 166 empty bands): 41 min on 16 vCPUs (AMD EPYC)."]}}